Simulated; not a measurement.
{"formula": "LaGa", "space_group": "P2_12_12_1", "property": "plasma frequency and Fermi velocity", "method": {"name": "r²SCAN", "program": "The DFT code and BoltzTraP2 26.3.1", "known_error": "In our tests on 28 metals, its plasma frequencies missed the measured ones by 13% in the median and were mostly too high, most of all in the magnets Fe and FeSn, at 1.7 and 2.6 times the measured."}, "notes": ["BoltzTraP2 interpolated the bands from 576 irreducible k-points. The sums over the Fermi surface are at 300 K, without spin–orbit coupling. The plasma frequency is Drude's, unscreened. All electrons are taken to have one mean free path λ, which isn't calculated. Correlations that make electrons heavier are left out."], "values": {"plasma_frequency_eV": 1.36, "rms_fermi_velocity_1e5_m_per_s": 1.72, "resistivity_times_mean_free_path_1e-16_ohm_m2": 49.6, "lowest_plasma_frequency_eV": 0.99, "highest_plasma_frequency_eV": 1.64, "resistivity_times_mean_free_path_along_best_axis_1e-16_ohm_m2": 37.8, "resistivity_times_mean_free_path_along_worst_axis_1e-16_ohm_m2": 79.3}, "structure": {"cell": {"a": 5.972, "b": 6.192, "c": 11.55}, "sites": [["La", "4a", 0.1169, 0.0656, 0.481], ["La", "4a", 0.1473, 0.6876, 0.6796], ["Ga", "4a", 0.1308, 0.5632, 0.3973], ["Ga", "4a", 0.1658, 0.8218, 0.219]], "relaxed_in": "r²SCAN", "starting_structure": "a calculated one from the Alexandria database"}, "ground_state": {"method": "r²SCAN", "program": "dft", "energy_above_hull_meV_per_atom": 43, "magnetic_order": "none"}, "notes_on_the_results": {"notes": ["The plasma frequency is 1.64 eV along b, 1.39 along a and 0.99 along c, with a root mean square of 1.36. On their own k-mesh, these sums have 0.64 states per eV and atom at the Fermi level.", "The resistivity times λ is 37.8 × 10⁻¹⁶ Ω m² along b, 46.6 along a and 79.3 along c, with a harmonic mean of 49.6.", "The remaining notes are on the crystal's structure and ground state.", "The crystal lies 43 meV per atom above another structure of this formula, one from the Materials Project in space group Cmcm."]}, "run_times": {"this_property": ["r²SCAN single point with band energies, 7 runs (16 atoms, 120 k-points): from 27 s (bands at 234 k-points) to 2.9 min (bands at 576 k-points) on 16 vCPUs, summing to 9.6 min.", "BoltzTraP2, band interpolation and Boltzmann transport, 4 runs (16 atoms, 9 bands): from 4 s (42 irreducible k-points) to 5 s (234 irreducible k-points) on 4 vCPUs (Intel Xeon), summing to 17 s.", "Together these used 2.6 vCPU-hours."]}}